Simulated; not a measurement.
{"formula": "CsCoAsCl6", "space_group": "C2", "property": "refractive index and optical absorption", "method": {"name": "r²SCAN+U+rVV10 by independent particles, moved to HSE06's gap, without excitons, local fields, phonons or spin–orbit coupling", "program": "dft", "known_error": "We have no test on magnets, and in our tests on 54 other crystals with direct gaps over 1.2 eV, it missed the refractive index measured below the gap by 3% on average."}, "notes": ["In a magnet one shift for all transitions is crude, and those within an ion's own shell, which colour many such crystals, are missing.", "The onsets share the error of HSE06's gap. In our tests on 44 magnetic insulators of 3d metals, HSE06 missed the measured gap, mostly an edge of absorption, by 0.7 eV on average, and was usually too wide.", "Coordinates of k are in the reciprocal axes of the conventional cell.", "The remaining notes are on the crystal's structure and ground state.", "The crystal's structure is within 0.1 Å of space group P312.", "In our tests on five chlorides and bromides, the gap in r²SCAN with a U was up to 1.5 eV too narrow.", "r²SCAN+U+rVV10 can choose the wrong magnetic order, or give one to a crystal that really has none.", "With a U, an order of the d orbitals can distort a crystal far more than it really does."], "caution": "Some of these results are doubtful; see the notes after them.", "values": {"refractive_index_at_long_wavelengths": 1.87, "electronic_permittivity": 3.5, "refractive_index_at_589_nm": 1.93, "refractive_index_at_589_nm_by_polarisation": {"along c": 1.9, "along a": 1.94, "along b": 1.95}, "birefringence_at_long_wavelengths": 0.034, "birefringence_at_589_nm": 0.045, "abbe_number": 19, "onset_of_direct_absorption_at_1_per_μm_eV": 3.73, "onset_above_band_gap_eV": 0.0, "onset_of_direct_absorption_at_10_per_μm_eV": 4.76, "direct_absorption_at_589_nm_per_μm": 0, "efficiency_of_an_ideal_solar_cell_0.5_μm_thick_by_direct_absorption_percent": 0.4}, "structure": {"cell": {"a": 6.365, "b": 11.077, "c": 7.816, "beta": 90.04}, "sites": [["Cs", "2a", 0, 0, 0], ["Co", "2b", 0, 0.6671, 0.5], ["As", "2b", 0, 0.334, 0.5], ["Cl", "4c", 0.1287, 0.5033, 0.6833], ["Cl", "4c", 0.177, 0.8161, 0.6805], ["Cl", "4c", 0.1869, 0.1819, 0.6817]], "relaxed_in": "r²SCAN+U+rVV10 (U = 2.3 eV on Co)", "starting_structure": "a calculated one from the Alexandria database"}, "ground_state": {"method": "r²SCAN+U+rVV10", "program": "dft", "energy_above_hull_meV_per_atom": 85, "magnetic_order": "ferromagnetic", "kind_of_order_is_decided_in_this_method": false}, "notes_on_the_results": {"notes": ["Every transition is moved up by 0.90 eV, which makes the least direct gap 3.73 eV, as in HSE06. That is also its band gap.", "The transition across r²SCAN+U+rVV10's least direct gap, at a point near k = (0.19, 0, −0.46), is weak: its Kane energy 2|p|²/m is 0.24 eV, as a mean over polarisations. The first transition at that point whose mean Kane energy is 1 eV or more lies 1.13 eV higher.", "Some polarisation reaches 1 per μm at 3.73 eV, but from 4.03 to 4.41 eV none does, and only at 4.46 eV do they all. The first polarisation lies along b and the last at 23° from a, 90° apart. In between, the strongest absorption falls back to 0.00 per μm, at 4.20 eV.", "Up to 11 eV, the mean ε₂, smoothed by 0.1 eV, has peaks of 0.50 at 3.8 eV, 7.6 at 5.1 eV and 6.7 at 6.8 eV.", "A weaker band lies below the main absorption, and the onset at 1 per μm may be either's.", "The remaining notes are on the crystal's structure and ground state.", "The crystal's relaxation began in space group P312 with 9 atoms in the primitive cell, and didn't keep that symmetry.", "The magnetic order is undecided, since the lowest states are too close to rank with confidence."]}, "run_times": {"this_property": ["HSE06 single point with band energies (9 atoms, 24 k-points, bands at 2 k-points, spin-polarised): 57 s on 16 vCPUs (Intel Xeon).", "r²SCAN+U+rVV10 single point with independent-particle optics (9 atoms, 180 k-points, 97 bands, k·p interpolation between the k-points, spin-polarised): 87 s on 16 vCPUs (Intel Xeon).", "r²SCAN+U+rVV10 single point with independent-particle optics (9 atoms, 180 k-points, 1 k-point for the optics, 26 empty bands, spin-polarised): 2.5 min on 16 vCPUs (Intel Xeon).", "Together these used 78 vCPU-minutes."]}}